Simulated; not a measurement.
{"formula": "Ti2VIr", "space_group": "Ama2", "property": "orbital make-up of the electronic states", "method": {"name": "r²SCAN, with Löwdin's projections of the states", "program": "our DFT code", "known_error": "In our tests on 61 crystals, our DFT code and VASP agreed within 0.05 eV on a centre and 1 point on a share nine times in ten, but another choice of orbitals often changes a share by 10 to 60% of itself, and typically moves a centre by 0.1 eV, or by 0.3 for an early metal's d and 0.7 for a metal's p."}, "notes": ["Our DFT code projects the states on free atoms' orbitals, made orthogonal by Löwdin's method, and our own script averages over energy, so counts and shares are approximate.", "A shell's centre is the mean energy of the middle 80% of its filled states, over all its element's atoms, and its marks are the means around their 10% and 90% points. Its count includes its share of the bonds, so a formally empty shell has one too.", "Energies are from the Fermi level, and states are counted down to −12 eV, or −17 for Ti 3d and V 3d. A shell may have gaps between its marks, so its centre is a mean and needn't be a level. Weight in a distant band can pull a mark far out, and the centre too.", "Densities of states are of both spins, and are converged to about 5%, except beside narrow peaks and in dips. Those at the Fermi level are averaged over about 0.1 eV, so beside a steep edge they take in its tail.", "The rest of the states lies in shells that aren't named, such as most elements' outer s, or in no orbital, as between the atoms. Most metals' empty p shells aren't projected on, so their neighbours' counts and shares take in part of that weight.", "These states are calculated without spin–orbit coupling, which would split Ir 5d.", "The remaining notes are on the crystal's structure and ground state.", "r²SCAN can give a metal moments that are too large, or that the real one lacks, and can choose the wrong order."], "values": {"filled_shells": {"Ti 3d": {"electrons_per_atom": 3.0, "centre_eV": -1.63, "lower_mark_eV": -4.1, "upper_mark_eV": -0.3}, "V 3d": {"electrons_per_atom": 3.9, "centre_eV": -1.5, "lower_mark_eV": -3.9, "upper_mark_eV": -0.3}, "Ir 5d": {"electrons_per_atom": 7.9, "centre_eV": -3.37, "lower_mark_eV": -4.2, "upper_mark_eV": -1.8}}, "states_at_the_fermi_level_per_eV_per_atom": 0.86, "mean_states_per_eV_per_atom_in_ranges_from_the_fermi_level": {"−1.5 to 0 eV": 1.3, "−0.3 to 0 eV": 0.94, "0 to 0.3 eV": 0.74, "0 to 1.5 eV": 0.94}, "shares_at_the_fermi_level_percent": {"Ti 3d": 48, "V 3d": 31, "Ir 5d": 8, "the rest": 13}, "states_at_the_fermi_level_per_eV_per_atom_of_its_element": {"Ti 3d": 0.82, "V 3d": 1.07, "Ir 5d": 0.29}}, "structure": {"cell": {"a": 4.972, "b": 6.928, "c": 6.914}, "sites": [["Ti", "4a", 0, 0, 0], ["Ti", "4b", 0.25, 0.1242, 0.3754], ["V", "4b", 0.25, 0.3746, 0.124], ["Ir", "4b", 0.25, 0.2473, 0.7499]], "relaxed_in": "r²SCAN", "starting_structure": "a calculated one from the Open Quantum Materials Database"}, "ground_state": {"method": "r²SCAN", "program": "our DFT code", "energy_above_hull_meV_per_atom": 77, "magnetic_order": "antiferromagnetic"}, "notes_on_the_results": {"notes": ["Within 1.5 eV of the Fermi level the density of states, per eV and atom and averaged over about 0.1 eV, is highest (1.79) at −1.00 eV. It stays above half of that from −1.33 to −0.12 eV. Within 1.5 eV of the Fermi level it is lowest (0.36) at the lower end of that range.", "The remaining notes are on the crystal's structure and ground state.", "The crystal lies 77 meV per atom above another structure of this formula, one from the Materials Project in space group Fm-3m."]}, "run_times": {"this_property": ["Our DFT code, r²SCAN single point with density of states (16 atoms, 175 k-points, 1,300-point k-mesh for the density of states, spin-polarised): 2.6 min on 16 vCPUs (AMD EPYC)."]}}